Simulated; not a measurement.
{"formula": "Rb2MnSnCl6", "space_group": "Fm-3m", "property": "magnetic ground state among collinear orders", "method": {"name": "r²SCAN+U+rVV10 (U = 1.7 eV on Mn)", "program": "dft", "known_error": "On oxides and halides with a U in our tests, it told rightly whether a magnet has a net moment or is an antiferromagnet in 158 of 184, missed measured ordered moments by 0.3 μB on average, and gave an order to 10 of 11 that really have none. Its competing phases and elements may have used any of our builds. Put on one zero, their energies agreed within 0.13 meV per atom in nine of ten, but about one magnetic run in fifty ended in another state."}, "notes": ["The moments are spins alone, and a site's is that within a sphere whose radius is about 0.4 of its atom's shortest bond.", "The values with spin–orbit coupling rest on a further run, with no atom moved and the spins started along c. All the others leave it out.", "In our tests on five chlorides and bromides, the gap in r²SCAN with a U was up to 1.5 eV too narrow."], "caution": "Some of these results are doubtful; see the notes after them.", "values": {"magnetic_order": "antiferromagnetic", "kind_of_order_is_decided_in_this_method": true, "net_moment_μB_per_formula_unit": 0.0, "site_moments_μB": {"Mn": [4.44, -4.44]}, "with_spin_orbit": {"sizes_of_spin_moments_μB": {"Mn": 4.43}}, "without_it_on_the_same_k_points": {"sizes_of_spin_moments_μB": {"Mn": 4.43}}, "list_of_orders": [{"order": "the ground state's order (spins opposed in half of the Mn–Mn pairs at 7.44 Å)", "energy_meV_per_magnetic_atom": -7.2}, {"order": "spins opposed in 2/3 of the Mn–Mn pairs at 7.44 Å", "energy_meV_per_magnetic_atom": -1.9}, {"order": "parallel spins", "energy_meV_per_magnetic_atom": 0}]}, "structure": {"cell": {"a": 10.526}, "sites": [["Rb", "8c", 0.25, 0.25, 0.25], ["Mn", "4a", 0, 0, 0], ["Sn", "4b", 0.5, 0.5, 0.5], ["Cl", "24e", 0.238, 0, 0]], "relaxed_in": "r²SCAN+U+rVV10 (U = 1.7 eV on Mn)", "starting_structure": "a calculated one from the Alexandria database"}, "ground_state": {"method": "r²SCAN+U+rVV10", "program": "dft", "energy_above_hull_meV_per_atom": 41}, "notes_on_the_results": {"notes": ["By their coarse meshes of k-points, the list's energies can be several meV off.", "Spins are opposed in half of the Mn–Mn pairs at 7.44 Å and in all at 10.53 Å. The spins form alternating (111) layers, 6.1 Å apart. With its spins parallel, the net moment is 5.00 μB per formula unit, which counts the spin outside the spheres too.", "This is the lowest state found from three collinear starts. The list's distances and energies, per Mn, are from rougher runs with fewer k-points, on the structure relaxed from parallel spins. With the two compared states relaxed and with the full k-points, this state lies 7.2 meV per Mn below parallel spins."]}}